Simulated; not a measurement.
{"material": "amorphous SiO₂/largely crystalline HfO₂ with an oxide layer of 50% Mg and 50% Nb, at 10.9×10¹⁴ cations/cm²", "family": "thinner and thicker dipole layers between amorphous silica and largely crystalline hafnia", "design": {"dopant": "Mg", "codopant": "Nb", "share": 50, "cations": 12}, "added_cations_1e14_per_cm2": {"Mg": 5.44, "Nb": 5.44}, "method": "Learned potentials made this structure. NEP89 quenched the two films, and PET-MAD relaxed them, and then, with every mass set to 25 u, melted the middle of the stack at 5000 K, held it at 3200 K for 4.5 ps, cooled it to 1400 K in 9 ps and then to 100 K, and relaxed it. r²SCAN at 500 eV (PAW, Γ point, dipole correction) then relaxed it for up to 12 steps, towards 0.12 eV/Å. Atoms tagged 0 stayed where the potentials put them, and those tagged 2 moved as one body. The undoped stacks' and crystalline oxides' values were calculated beforehand in the DFT code, with the same PAW files. A threshold shift is the vacuum step of a blank, which is the same stack with a layer of HfO₂, less this stack's. The blank's layer has as many cations as this one. What HSE06 adds to the blank is taken from a blank with eight. No cell was tested for whether bonds still join the silica to the hafnia.", "check_against_measurements": "At this dose the method failed its check. With La, Al and Y, mean shifts from the blank were 0.37 V off, where predicting no shift gives 0.29, though the three came out in the measured order. From the stack with no layer, which wasn't the check's zero, they were 0.20 V off. The measured values were interpolated or scaled from other doses, and the other elements and quantities are unchecked at this one. Measured with Mg alone, in other stacks: −0.2 V (Ritzenthaler et al., ICICDT 2015) and −0.5 V (Sato et al., VLSI Symposium 2008), both at unknown doses. No measured shift was compared for Nb.", "limits": "There is no silicon channel, gate metal or fixed charge, and the layer was put at the interface by hand. The potentials have no explicit long-range electrostatics. PET-MAD's energies favour large dipoles more than r²SCAN's do, so it probably exaggerates differences between layers. The slab's free faces can set its gap. The melt's height is fixed by an assumed volume for each oxide, which the added thickness mostly repeats.", "note": "This is one small glass. Its step scatters from glass to glass by 0.6 to 1.2 V, depending on the layer, so only the mean of many is a prediction. A state's shares are as the DFT code divides it among the atoms, and another division would give other shares.", "zero_of_the_shifts": "The blank only adds HfO₂ to HfO₂, which should shift nothing, yet its vacuum step lies 0.41 ± 0.05 V from that of the stack with no layer, for an unknown cause. So the zero of these shifts is unsure by about that much, and those from the blank were mostly more negative than the measured ones. This layer's mean shift is negative from the blank and positive from the stack with no layer, so the calculation doesn't show which way it moves a threshold.", "threshold_shift_of_all_cells_V": {"mean": -0.16, "standard_error": 0.075, "cells": 128, "mean_from_the_stack_with_no_layer": 0.25}, "r2SCAN": {"vacuum_step_hafnia_less_silica_eV": -1.361, "slab_gap_eV": 2.875, "highest_filled_state_shares": {"O": 0.94, "Si": 0.0, "Hf": 0.05, "Nb": 0.0, "Mg": 0.01}, "lowest_empty_state_shares": {"O": 0.31, "Si": 0.01, "Hf": 0.01, "Nb": 0.67, "Mg": 0.01}, "threshold_shift_V": -0.586, "largest_force_left_eV_per_angstrom": 0.194, "dopants": {"Mg": {"effective_coordination_number": 4.49, "oxygen_bond_angstrom": 2.049, "share_of_its_oxygens_on_Si": 0.3, "share_of_its_oxygens_on_Hf": 0.63}, "Nb": {"effective_coordination_number": 4.89, "oxygen_bond_angstrom": 1.93, "share_of_its_oxygens_on_Si": 0.38, "share_of_its_oxygens_on_Hf": 0.35}}, "Si_O_Si_bridges": 41, "oxygens_on_one_Si": 14, "O_O_bonds": 0}, "structure_from_the_learned_potentials": {"cell_angstrom": [10.5, 10.5, 30.0], "elements": "O O O O O Si O Si O O O O Si O Si O Si O Si O O O O Si O Si Si Si O Si O O O Si O Si Si O Si Si O O Si O O Si O Si O O O O O O O Si Si O O O O Si O O O O O O Si O O Si O O O O Hf O Hf Hf Hf Hf O O O O O O O Hf O O O O O O Hf O Hf Hf O O O O O O Hf O O O O Hf O Hf O O O Hf O Hf O O O O Hf O O O O O Hf Hf Hf O O Hf Hf O O Hf O Hf Hf Hf Nb O Nb Mg Nb Nb O O Mg O O O O O O O Mg Nb O O Mg O O O O O O Mg Mg O Nb O O", "tags": "111010001010100110011111111010010001111111010010001100111010000001000010112111222221212221211121221211112122112121212222221122122212111112112112111111111111111111111111111111111", "positions_angstrom": [[4.638, 1.413, 10.544], [3.022, 0.236, 12.466], [5.036, 5.974, 13.927], [7.817, 4.798, 7.987], [7.331, 1.653, 14.481], [1.522, 1.25, 6.236], [5.402, 3.393, 7.73], [4.64, 0.647, 6.368], [5.814, 1.87, 16.837], [2.52, 8.545, 5.416], [4.63, 4.918, 9.682], [1.077, 5.396, 6.717], [4.7, 0.136, 9.453], [9.558, 6.74, 7.948], [8.636, 4.002, 6.831], [9.404, 1.092, 9.307], [4.59, 6.958, 12.712], [3.071, 0.876, 6.122], [10.462, 2.067, 8.59], [5.727, 9.567, 9.956], [1.264, 8.712, 11.777], [7.263, 6.513, 9.673], [3.074, 6.732, 12.251], [10.106, 5.135, 11.561], [0.137, 3.686, 12.072], [1.913, 7.31, 11.271], [5.476, 9.308, 14.303], [1.106, 8.886, 6.134], [9.094, 5.646, 12.717], [4.436, 5.568, 5.735], [0.708, 10.421, 5.674], [0.777, 2.872, 9.739], [4.964, 9.688, 5.734], [10.241, 6.297, 6.529], [1.336, 2.779, 5.631], [9.126, 5.891, 14.322], [6.022, 5.482, 10.442], [4.667, 8.506, 13.178], [3.775, 1.583, 11.948], [9.159, 0.516, 10.844], [6.677, 4.251, 11.154], [9.414, 5.091, 10.099], [2.011, 4.146, 6.263], [2.46, 7.589, 9.779], [1.316, 8.785, 7.76], [4.153, 4.334, 8.215], [8.82, 9.466, 10.79], [5.995, 3.208, 6.206], [0.04, 7.7, 5.751], [4.352, 5.691, 7.356], [0.811, 6.163, 11.34], [6.873, 9.71, 13.607], [7.597, 3.036, 6.1], [9.241, 5.176, 5.862], [3.121, 10.131, 9.408], [0.943, 2.511, 11.298], [6.153, 5.515, 15.014], [9.753, 3.099, 7.572], [1.864, 8.852, 14.339], [5.626, 4.54, 5.341], [3.855, 8.33, 7.655], [4.02, 8.399, 6.026], [4.667, 7.1, 5.289], [5.421, 1.825, 5.602], [1.115, 1.322, 7.782], [8.139, 1.395, 11.684], [2.792, 3.655, 7.616], [5.012, 0.698, 7.952], [2.661, 8.774, 8.678], [3.067, 4.83, 5.221], [4.962, 2.065, 12.953], [8.626, 5.834, 8.917], [5.779, 0.468, 21.072], [2.148, 3.035, 21.024], [2.188, 2.116, 24.777], [2.838, 8.355, 16.763], [4.198, 9.644, 20.63], [5.588, 5.371, 21.113], [7.438, 8.514, 24.35], [2.186, 5.927, 23.255], [0.438, 8.515, 24.353], [0.438, 3.263, 24.352], [7.438, 7.04, 22.962], [9.19, 3.289, 20.963], [0.437, 9.765, 22.768], [5.906, 8.389, 20.739], [0.438, 1.792, 22.963], [5.689, 7.368, 24.776], [0.438, 4.515, 22.77], [3.747, 4.269, 20.667], [9.186, 9.808, 24.724], [0.37, 5.322, 18.966], [10.396, 0.228, 18.96], [7.572, 6.388, 14.716], [9.187, 2.116, 24.776], [0.52, 2.658, 19.267], [3.938, 8.513, 24.354], [7.437, 1.791, 22.962], [7.478, 9.698, 20.562], [5.687, 5.927, 23.254], [8.132, 9.116, 15.894], [0.65, 7.986, 19.616], [9.024, 3.412, 17.683], [5.615, 8.139, 18.005], [2.187, 7.367, 24.779], [9.022, 8.526, 20.966], [5.686, 0.678, 23.252], [9.187, 7.366, 24.778], [5.967, 5.88, 16.559], [0.958, 3.48, 16.391], [3.935, 4.513, 22.771], [0.215, 9.551, 20.629], [7.437, 9.764, 22.767], [4.393, 9.407, 17.024], [3.936, 9.763, 22.769], [2.13, 5.597, 21.113], [2.185, 9.808, 24.727], [2.187, 0.678, 23.253], [0.438, 7.041, 22.964], [9.188, 0.679, 23.251], [5.687, 2.118, 24.777], [5.687, 4.559, 24.729], [4.358, 0.002, 18.773], [9.264, 5.732, 21.103], [7.437, 3.263, 24.353], [3.938, 1.791, 22.964], [9.092, 0.59, 21.111], [3.937, 7.04, 22.966], [7.435, 4.514, 22.77], [2.184, 4.558, 24.73], [7.542, 4.632, 20.634], [9.188, 5.928, 23.254], [7.239, 7.432, 16.898], [8.182, 8.495, 18.496], [7.099, 2.978, 19.63], [9.131, 10.002, 17.554], [2.272, 1.661, 19.41], [9.187, 4.557, 24.726], [2.231, 0.155, 20.83], [9.014, 2.018, 19.462], [5.688, 9.809, 24.726], [0.472, 4.236, 20.709], [5.301, 6.82, 19.516], [3.938, 3.263, 24.354], [1.146, 7.77, 15.853], [1.254, 6.105, 16.648], [5.471, 2.16, 15.096], [9.279, 7.064, 19.559], [10.183, 4.87, 17.223], [1.332, 10.069, 13.083], [7.669, 0.498, 18.84], [0.153, 8.905, 16.819], [6.563, 2.43, 11.69], [2.35, 1.136, 17.371], [3.813, 5.505, 19.107], [4.741, 0.07, 15.106], [3.675, 2.836, 15.288], [10.218, 7.042, 14.654], [5.588, 6.741, 11.438], [6.379, 3.909, 14.917], [5.755, 1.653, 18.959], [8.369, 10.491, 14.534], [9.103, 0.979, 16.117], [2.509, 2.591, 11.723], [7.174, 8.517, 10.48], [9.364, 4.541, 15.198], [9.878, 10.056, 13.61], [1.347, 1.15, 14.434], [5.671, 8.39, 15.62], [3.548, 7.969, 19.88], [4.046, 2.631, 19.464], [8.363, 2.895, 15.8], [2.093, 6.708, 19.362], [0.286, 0.988, 11.548], [2.018, 2.128, 15.838], [7.231, 6.103, 19.242], [8.989, 6.303, 17.198]]}, "structure_after_r2SCAN": {"cell_angstrom": [10.5, 10.5, 30.0], "elements": "O O O O O Si O Si O O O O Si O Si O Si O Si O O O O Si O Si Si Si O Si O O O Si O Si Si O Si Si O O Si O O Si O Si O O O O O O O Si Si O O O O Si O O O O O O Si O O Si O O O O Hf O Hf Hf Hf Hf O O O O O O O Hf O O O O O O Hf O Hf Hf O O O O O O Hf O O O O Hf O Hf O O O Hf O Hf O O O O Hf O O O O O Hf Hf Hf O O Hf Hf O O Hf O Hf Hf Hf Nb O Nb Mg Nb Nb O O Mg O O O O O O O Mg Nb O O Mg O O O O O O Mg Mg O Nb O O", "tags": "111010001010100110011111111010010001111111010010001100111010000001000010112111222221212221211121221211112122112121212222221122122212111112112112111111111111111111111111111111111", "positions_angstrom": [[4.527, 1.544, 10.391], [3.049, 0.389, 12.296], [4.959, 6.136, 13.933], [7.817, 4.798, 7.987], [7.18, 2.104, 14.138], [1.522, 1.25, 6.236], [5.402, 3.393, 7.73], [4.64, 0.647, 6.368], [5.582, 1.722, 16.597], [2.52, 8.545, 5.416], [4.666, 4.896, 9.687], [1.077, 5.396, 6.717], [4.663, 0.189, 9.451], [9.558, 6.74, 7.948], [8.636, 4.002, 6.831], [9.355, 1.197, 9.388], [4.567, 7.058, 12.657], [3.071, 0.876, 6.122], [10.462, 2.067, 8.59], [5.709, 9.662, 10.016], [1.264, 8.809, 11.653], [7.273, 6.522, 9.677], [3.042, 6.816, 12.244], [10.085, 5.231, 11.528], [0.064, 3.756, 12.046], [1.902, 7.374, 11.236], [5.407, 9.588, 14.036], [1.106, 8.886, 6.134], [9.05, 5.882, 12.582], [4.436, 5.568, 5.735], [0.708, 10.421, 5.674], [0.778, 2.938, 9.69], [4.964, 9.688, 5.734], [10.241, 6.297, 6.529], [1.336, 2.779, 5.631], [9.072, 6.238, 14.173], [6.044, 5.47, 10.455], [4.689, 8.635, 12.967], [3.763, 1.764, 11.805], [9.256, 0.533, 10.894], [6.751, 4.276, 11.194], [9.429, 5.081, 10.065], [2.011, 4.146, 6.263], [2.489, 7.569, 9.749], [1.316, 8.785, 7.76], [4.153, 4.334, 8.215], [8.821, 9.518, 10.776], [5.995, 3.208, 6.206], [0.04, 7.7, 5.751], [4.352, 5.691, 7.356], [0.819, 6.207, 11.296], [6.772, 10.065, 13.323], [7.597, 3.036, 6.1], [9.241, 5.176, 5.862], [3.1, 10.137, 9.392], [0.941, 2.637, 11.253], [6.097, 5.788, 15.034], [9.753, 3.099, 7.572], [1.988, 8.984, 14.172], [5.626, 4.54, 5.341], [3.855, 8.33, 7.655], [4.02, 8.399, 6.026], [4.667, 7.1, 5.289], [5.421, 1.825, 5.602], [1.115, 1.322, 7.782], [8.354, 1.333, 12.002], [2.792, 3.655, 7.616], [5.012, 0.698, 7.952], [2.661, 8.774, 8.678], [3.067, 4.83, 5.221], [4.93, 2.281, 12.814], [8.626, 5.834, 8.917], [5.728, 0.863, 20.75], [2.151, 3.419, 20.742], [2.134, 2.526, 24.476], [2.815, 8.827, 16.634], [4.147, 9.97, 20.383], [5.533, 5.797, 20.792], [7.384, 8.924, 24.049], [2.132, 6.338, 22.954], [0.384, 8.925, 24.052], [0.384, 3.674, 24.052], [7.384, 7.451, 22.661], [9.137, 3.698, 20.68], [0.383, 10.176, 22.467], [5.87, 8.769, 20.445], [0.384, 2.202, 22.662], [5.635, 7.779, 24.476], [0.384, 4.926, 22.469], [3.718, 4.699, 20.357], [9.132, 10.218, 24.423], [0.268, 5.674, 18.722], [10.307, 0.598, 18.636], [7.486, 6.664, 14.567], [9.133, 2.526, 24.475], [0.504, 2.992, 19.024], [3.884, 8.924, 24.053], [7.383, 2.201, 22.661], [7.433, 10.078, 20.26], [5.633, 6.338, 22.954], [8.076, 9.555, 15.538], [0.637, 8.378, 19.342], [8.997, 3.744, 17.42], [5.626, 8.715, 17.781], [2.133, 7.777, 24.478], [8.979, 8.929, 20.651], [5.633, 1.088, 22.951], [9.134, 7.777, 24.477], [5.921, 6.341, 16.523], [0.9, 3.855, 16.069], [3.882, 4.924, 22.47], [0.173, 9.959, 20.311], [7.383, 10.175, 22.466], [4.365, 9.943, 16.787], [3.882, 10.174, 22.468], [2.083, 5.988, 20.797], [2.131, 10.219, 24.426], [2.133, 1.089, 22.952], [0.384, 7.452, 22.662], [9.134, 1.089, 22.95], [5.633, 2.528, 24.476], [5.633, 4.97, 24.428], [4.12, 0.436, 18.596], [9.22, 6.137, 20.825], [7.383, 3.673, 24.052], [3.884, 2.202, 22.663], [9.039, 0.986, 20.813], [3.883, 7.45, 22.665], [7.381, 4.925, 22.468], [2.13, 4.968, 24.429], [7.501, 5.054, 20.34], [9.134, 6.338, 22.953], [7.231, 7.92, 16.633], [8.208, 8.923, 18.155], [7.048, 3.393, 19.341], [9.063, 10.466, 17.185], [2.313, 2.034, 19.159], [9.133, 4.967, 24.425], [2.16, 0.546, 20.585], [8.975, 2.41, 19.203], [5.634, 10.219, 24.425], [0.448, 4.588, 20.437], [5.272, 7.214, 19.142], [3.884, 3.673, 24.053], [1.16, 8.126, 15.73], [1.278, 6.477, 16.544], [5.346, 2.373, 14.906], [9.258, 7.455, 19.274], [10.137, 5.229, 16.97], [1.39, 10.2, 12.948], [7.613, 0.908, 18.532], [0.094, 9.327, 16.533], [6.819, 2.585, 12.071], [2.293, 1.545, 17.079], [3.777, 5.889, 18.767], [4.574, 0.357, 14.716], [3.644, 3.213, 15.05], [10.186, 7.35, 14.512], [5.574, 6.733, 11.418], [6.319, 4.174, 15.091], [5.714, 1.993, 18.798], [8.358, 10.888, 14.08], [9.054, 1.394, 15.646], [2.492, 2.786, 11.682], [7.156, 8.563, 10.449], [9.305, 4.864, 14.998], [9.95, 10.178, 13.475], [1.383, 1.369, 14.197], [5.626, 8.779, 15.408], [3.518, 8.305, 19.623], [4.041, 3.059, 19.169], [8.267, 3.276, 15.548], [2.061, 7.087, 19.044], [0.364, 1.068, 11.46], [1.957, 2.491, 15.548], [7.23, 6.557, 18.983], [8.953, 6.664, 16.938]]}, "run_times": ["melt and quench of 2 cells with the learned potential PET-MAD, 64 runs (177 atoms): 2,523 to 6,088 s each on 4 vCPUs (AMD EPYC, Intel Xeon).", "r²SCAN relaxation, 128 runs (177 atoms): 108 to 919 s each on 16 vCPUs (AMD EPYC, Intel Xeon).", "HSE06 single point, 4 runs (177 atoms): 481 to 632 s each on 16 vCPUs (AMD EPYC)."]}